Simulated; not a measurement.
{"formula": "YCoIn5", "space_group": "P4/mmm", "property": "optical response and colour of a metal", "method": {"name": "r²SCAN", "program": "dft", "known_error": "In our tests on 21 metals, its reflectance near 633 nm missed the measured one by 4 percentage points in the median, but by 19 to 28 in copper, TiN and AuAl₂, and in an earlier test by 38 in VN."}, "notes": ["The spectrum is that of independent particles, without local fields or spin–orbit coupling. The free electrons' damping isn't calculated, but taken as 0.1 eV. The transitions between bands are smeared by 0.1 eV, and their lifetimes, which would smooth peaks and dips, are left out.", "A reflectance is a flat surface's at normal incidence, and the colour is that of its mirror reflection in daylight. They and ε are means over polarisations. The film is free-standing and has that mean ε, and the sunlight is AM1.5G. The sphere is far smaller than the wavelength, and a value for a range is a mean over photon energy.", "The lowest plasmon is taken as the first energy at which ε₁ rises through zero with an ε₂ under 2, or under 5 if that zero is sharp. The strongest peak of energy loss can lie far higher. Over 8 eV ε₁ often grazes zero, so the plasmon can be many eV wide, and another zero could have counted. Its energy hasn't been tested against measurement.", "The remaining notes are on the crystal's structure and ground state.", "r²SCAN puts the magnetic metals Cr, Fe and Co too low in energy beside many of their compounds, so one that has been made can seem unstable, most of all where that element is among its competing phases."], "structure": {"cell": {"a": 4.545, "c": 7.454}, "sites": [["Y", "1a", 0, 0, 0], ["Co", "1b", 0, 0, 0.5], ["In", "1c", 0.5, 0.5, 0], ["In", "4i", 0, 0.5, 0.3078]], "relaxed_in": "r²SCAN", "starting_structure": "a calculated one from the Materials Project"}, "values": {"unscreened_plasma_energy_of_free_electrons_eV": 4.36, "least_unscreened_plasma_energy_over_polarisations_eV": 3.47, "polarisation_of_plasmon_and_onset": "across c", "lowest_plasmon_eV": 12.54, "interband_onset_eV": null, "reflectance_percent": {"450 nm": 62, "550 nm": 66, "633 nm": 61, "650 nm": 59}, "permittivity_at_633_nm": {"ε1": 7.5, "ε2": 38}, "interband_ε2": {"0.5 eV": 37, "0.75 eV": 36, "1 eV": 29, "1.25 eV": 26, "1.5 eV": 26, "2 eV": 39, "3 eV": 16, "5 eV": 7.7}, "colour_CIELAB": {"L*": 84, "a*": -3, "b*": 2, "C*": 3}, "sunlight_absorbed_by_an_opaque_piece_percent": 39, "daylight_through_a_10_nm_film_percent": 12, "width_of_hyperbolic_range_eV": 0.0, "absorption_of_a_small_sphere_in_water_um2_per_um3": {"400 to 700 nm": 11, "700 to 1350 nm": 4.6}, "mean_interband_ε2_from_800_to_2500_nm": 31}, "ground_state": {"method": "r²SCAN", "program": "dft", "energy_above_hull_meV_per_atom": 1, "magnetic_order": "none"}, "notes_on_the_results": {"notes": ["The free electrons' plasma energy is 4.36 eV (4.7 across c and 3.5 along c). The plasmon is given for light polarised across c, where the crystal conducts best. That polarisation's ε₁ first rises through zero at 1.20 eV, but with an ε₂ of 24 that is too damped to count as a plasmon. The lowest zero that is sharp, or has little loss, is the plasmon at 12.54 eV.", "Up to 8 eV, the mean ε₂ of the transitions between bands has a local peak of 39 at 2.0 eV. For light polarised across c, the ε₂ of the transitions between bands is already over 1 at 0.3 eV, the lowest energy that is looked at, so no onset is given. A clear window, in which it stays under 1 just above the plasmon, is looked for only where the plasmon lies under 5 eV.", "At 633 nm, depending on the polarisation, it reflects 58% across c and 67% along c, a contrast of 9 points.", "The absorption of a small sphere of it in water has no strong, clear peak between 0.5 and 5 eV, but rises to 69 μm² per μm³ by 5 eV. The sphere's plasmon needs ε₁ near −3.5 and a small ε₂.", "From 0.56 eV to 1.20 eV, ε₁ is negative for one polarisation and positive for another, and that is the widest of several such stretches. But to count as hyperbolic it has to be larger in size than ε₂ in both, and no such range is 0.05 eV wide. Within that stretch it comes nearest at 0.78 eV, where ε is −16 + 38i across c and 14 + 43i along c."]}, "run_times": {"this_property": ["r²SCAN single point with independent-particle optics (7 atoms, 384 k-points, 54 empty bands): 15 min on 4 vCPUs (AMD EPYC)."]}}